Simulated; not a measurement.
{"formula": "Ag2InAlTe4", "space_group": "I-4", "property": "infrared spectrum", "method": {"name": "r²SCAN+rVV10, from the harmonic vibrations at Γ and the Born charges, with the response to a field in r²SCAN", "program": "dft", "known_error": "In our tests of r²SCAN on 200 measured infrared and Raman lines of 41 crystals, half of the frequencies were within 1.6% and nine in ten within 7%, soft ones worst, but no intensity was compared with a measurement."}, "notes": ["By symmetry, the optical modes are 3A, seen in Raman spectra alone; and 6B + 6E, seen in both Raman and infrared spectra.", "The lines are at their harmonic, transverse frequencies. Stability away from Γ wasn't calculated. Only some are described one by one, mostly the strongest. Intensities are areas, averaged over directions and for a mole of the formula as it's written. A relative one has the largest as 100. Brackets give the direction of the field that is absorbed. Only the main shares of the kinetic energy are given. A line with no motion named may still stretch bonds.", "The values leave out spin–orbit coupling.", "The remaining notes are on the crystal's structure and ground state.", "r²SCAN+rVV10 puts Cu's and Ag's filled d levels too high, so such a compound's gap is typically 0.6 to 1.1 eV too narrow, and can close.", "With spin–orbit coupling a gap in r²SCAN+rVV10 is usually too narrow, so it needn't be nearer the real one than the gap without."], "structure": {"cell": {"a": 6.412, "c": 12.382}, "sites": [["Ag", "2a", 0, 0, 0], ["Ag", "2c", 0, 0.5, 0.25], ["In", "2b", 0, 0, 0.5], ["Al", "2d", 0, 0.5, 0.75], ["Te", "8g", 0.2373, 0.2584, 0.8693]], "relaxed_in": "r²SCAN+rVV10", "starting_structure": "a calculated one, made by putting other elements into a structure from the Materials Project or the Crystallography Open Database and relaxing it with the learned potential PET-OMat"}, "values": {"infrared_active_lines": 12, "strongest_line_cm-1": 304, "its_intensity_km_per_mol": 531, "total_intensity_km_per_mol": 1259, "highest_polar_longitudinal_frequency_cm-1": 315, "lines": [{"frequency_cm-1": 27, "symmetry": "E (⊥ c)", "relative_intensity": 0, "raman_active": true, "kinetic_energy": "Ag 53%, Te 41%"}, {"frequency_cm-1": 111, "symmetry": "E (⊥ c)", "relative_intensity": 11, "raman_active": true, "kinetic_energy": "Ag 61%, Te 30%", "motion": "stretches Ag–Te"}, {"frequency_cm-1": 126, "symmetry": "B (∥ c)", "relative_intensity": 4, "raman_active": true, "kinetic_energy": "Te 47%, Ag 39%", "motion": "stretches Ag–Te"}, {"frequency_cm-1": 131, "symmetry": "B (∥ c)", "relative_intensity": 12, "raman_active": true, "kinetic_energy": "Te 63%, Ag 34%", "motion": "stretches Ag–Te"}, {"frequency_cm-1": 135, "symmetry": "E (⊥ c)", "relative_intensity": 7, "raman_active": true, "kinetic_energy": "Te 60%, Ag 39%", "motion": "stretches Ag–Te"}, {"frequency_cm-1": 168, "symmetry": "E (⊥ c)", "relative_intensity": 35, "raman_active": true, "kinetic_energy": "In 50%, Te 49%"}, {"frequency_cm-1": 172, "symmetry": "B (∥ c)", "relative_intensity": 16, "raman_active": true, "kinetic_energy": "Te 55%, In 44%"}, {"frequency_cm-1": 297, "symmetry": "B (∥ c)", "relative_intensity": 51, "raman_active": true, "kinetic_energy": "Al 88%", "motion": "stretches Al–Te"}, {"frequency_cm-1": 304, "symmetry": "E (⊥ c)", "relative_intensity": 100, "raman_active": true, "kinetic_energy": "Al 88%", "motion": "stretches Al–Te"}], "all_absorbing_lines_cm-1": [27, 48, 55, 61, 111, 126, 131, 135, 168, 172, 297, 304], "their_relative_intensities": [0, 0, 0, 1, 11, 4, 12, 7, 35, 16, 51, 100]}, "ground_state": {"method": "r²SCAN+rVV10", "program": "dft", "energy_above_hull_meV_per_atom": 0, "magnetic_order": "none"}, "notes_on_the_results": {"notes": ["The Born charges, as means over directions and each element's atoms, are 1.11 for Ag, 2.79 for In, 2.42 for Al and −1.86 for Te."]}, "run_times": {"this_property": ["r²SCAN+rVV10 finite-difference Γ-point phonons with their ground state (8 atoms, 5×5×5 k-mesh): 3.3 min on 16 vCPUs (AMD EPYC).", "r²SCAN DFPT permittivity and Born charges with their ground state (8 atoms, 5×5×5 k-mesh, 6×6×6 k-mesh for the field's response in a reduced basis): 4.2 min on 16 vCPUs (AMD EPYC).", "Together these used 2.0 vCPU-hours."]}}